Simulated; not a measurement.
{"formula": "K3Zr(SO4)F5·H2O", "space_group": "P2_1/c", "property": "surface energy and band edges", "of": {"face": "(0 2 1)", "termination": "H (out of K2FH), with O (out of OF) at 0.80 Å, K at 1.35 Å, H at 1.52 Å, F (out of OF) at 1.74 Å, OF at 1.89 Å, KOF at 2.17 Å, OF at 2.39 Å, K2F (out of K2FH) at 2.62 Å and S at 2.79 Å beneath it as cut"}, "method": {"name": "r²SCAN on a slab, with HSE06 for the band edges that are marked so", "program": "dft", "known_error": "In our tests on ten faces, ionisation energies were on average 0.4 eV off in HSE06 and 0.8 in r²SCAN, and up to 1.1 and 1.7 too low (MgO), and seven faces' affinities 0.3 and 0.4 eV off on average, and up to 0.9 and 1.2; the surface energy is untested."}, "notes": ["The band edges are the crystal's own, and leave out the face's states in the gap.", "The cut isn't flat, but goes round some atoms.", "The slab is bare and stoichiometric. A learned potential (PET-OMat) chose its cut and starting positions, from which r²SCAN relaxed it, with its middle held. A reconstruction may have been missed.", "The remaining notes are on the crystal's structure and ground state.", "The gap in r²SCAN is typically 20 to 30% too narrow, by our tests."], "caution": "Some of these results are doubtful; see the notes after them.", "structure": {"cell": {"a": 6.693, "b": 16.688, "c": 10.967, "beta": 127.46}, "sites": [["K", "4e", 0.065, 0.1182, 0.4693], ["K", "4e", 0.2932, 0.1626, 0.1848], ["K", "4e", 0.4158, 0.6167, 0.5451], ["Zr", "4e", 0.2249, 0.6938, 0.8011], ["H", "4e", 0.4035, 0.5515, 0.065], ["H", "4e", 0.5187, 0.0091, 0.6965], ["S", "4e", 0.0254, 0.039, 0.8291], ["O", "4e", 0.0398, 0.0923, 0.7237], ["O", "4e", 0.0453, 0.0428, 0.2285], ["O", "4e", 0.1842, 0.5793, 0.677], ["O", "4e", 0.2599, 0.0421, 0.9853], ["O", "4e", 0.366, 0.5212, 0.1245], ["F", "4e", 0.0993, 0.2221, 0.9034], ["F", "4e", 0.1145, 0.7398, 0.9227], ["F", "4e", 0.302, 0.6884, 0.3028], ["F", "4e", 0.4868, 0.6379, 0.0038], ["F", "4e", 0.4888, 0.192, 0.7172]], "relaxed_in": "r²SCAN", "starting_structure": "a measured one from the Crystallography Open Database", "slab": {"atoms": 204, "thickness_A": 18.1, "surface_cell": {"a": 6.69, "b": 24.12, "gamma": 89.9}}}, "values": {"surface_energy_J_per_m2": 0.24, "ionisation_energy_eV": 6.83, "electron_affinity_eV": 0.84, "ionisation_energy_hse06_eV": 7.72, "electron_affinity_hse06_eV": 0.42, "gap_at_face_eV": 5.61, "filled_surface_states_above_valence_top_eV": 0.27, "empty_surface_states_below_conduction_bottom_eV": 0.11, "tensile_surface_stress_averaged_over_directions_N_per_m": 0.2, "outer_atoms_move_out_from_slab_middle_A": {"H": -0.64}}, "ground_state": {"method": "r²SCAN", "program": "dft", "energy_above_hull_meV_per_atom": 2, "magnetic_order": "none"}, "notes_on_the_results": {"notes": ["Relaxing moves H atoms by up to 1.3 Å, so the values are of a face that has rearranged, and may no longer end as it was cut.", "The lowest of the face's empty states lies only 0.95 eV under the vacuum level, and so may reach well outside the face.", "The cut breaks 8.7 K–O (2.78 to 2.96 Å) and 7.4 K–F (2.57 to 2.88 Å) bonds per nm², besides 1.2 K–O (3.06 Å) contacts and 1.2 H···O (1.97 Å) hydrogen bonds, for the two new faces together.", "Another cut of this face gives 0.26 J/m²."]}, "run_times": {"this_property": ["The learned potential PET-OMat, first guess at the structure, which DFT may not use (68 atoms): 20 s on 4 vCPUs (AMD EPYC).", "The learned potential PET-OMat, screening and relaxations of candidate slabs, 5 runs: from 9 s (at most 128 atoms) to 25 min (at most 200 atoms, 8 faces) on 16 vCPUs (AMD EPYC), summing to 41 min.", "r²SCAN relaxation in a fixed cell, 9 runs (cell with vacuum): from 81 s (68 atoms, 6 k-points, 15 steps) to 9.8 min (204 atoms, 3 k-points, 8 steps) on 16 vCPUs (Intel Xeon), summing to 35 min.", "r²SCAN single point, 16 runs: from 21 s (68 atoms, 18 k-points) to 3.1 min (204 atoms, 6 k-points, cell with vacuum) on 16 vCPUs (Intel Xeon), summing to 21 min.", "r²SCAN single point with band energies, 6 runs: from 13 s (68 atoms, 6 k-points, bands at 1 k-point) to 11 min (204 atoms, 3 k-points, bands at 11 k-points, cell with vacuum) on 16 vCPUs (Intel Xeon), summing to 24 min.", "HSE06 single point with band energies (68 atoms, 6 k-points, bands at 2 k-points): 77 s on 32 vCPUs (Intel Xeon).", "HSE06 single point, 4 runs (cell with vacuum): from 70 s (68 atoms, 4 k-points) to 5.1 min (136 atoms, 2 k-points) on 16 vCPUs (Intel Xeon), summing to 14 min.", "Together these used 37 vCPU-hours.", "These runs were for 5 cuts of its faces together."]}}